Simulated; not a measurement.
{"material": "amorphous In₆₈Mg₁₈Al₁₄ oxide", "family": "amorphous oxide semiconductors", "design": {"base": "In", "second": "Al", "second_percent": 14, "third": "Mg", "third_percent": 18, "fourth": null, "fourth_percent": 0}, "nominal_atomic_percent": {"Al": 5.81, "In": 28.22, "Mg": 7.47, "O": 58.51}, "method": "The learned potential PET-MAD-S 1.6 cooled 6 melts of about 100 atoms (starting temperature 3000 to 3500 K) at 67 to 200 K/ps, with its pressure corrected to DFT's, to 45% of their starting temperature, and then to 300 K in a few ps. r²SCAN+rVV10 then relaxed each glass's atoms and volume at 0 K. Springs kept the hot anions from pairing. So fast a quench leaves more disorder than a real glass has, and the composition may really crystallise or unmix. VASP then calculated the cells in r²SCAN+rVV10 at one k-point, without spin. A cell counts as relaxed if no force is over 0.15 eV/Å. A learned potential proposes how the ions follow a strain or a field, and directions in which it slides are pinned. That can leave one cell's modulus a fifth too high. The moduli are Voigt's averages, an upper bound. Neighbours are counted within 1.32 times the cation's usual distance to its three nearest anions, and their means are over the cations. The mean bond length averages each kind of bond's median. The formation energy is from the elements' crystals and molecules, whose runs had their own cutoff and k-meshes, with no correction. The electrons' responses are plain r²SCAN's. The spectrum is of independent electrons on a finer mesh, with the empty bands raised by HSE06's shift. Tauc's line is fitted where α is 30,000 to 200,000 per cm, and no gap is given where it ends well below the cells' lowest transitions. The index is at 633 nm, from ε∞ in a finite field, with that spectrum's dispersion.", "check_against_measurements": {"summary": "Against measurements on dense films and bulk glasses of oxides and oxynitrides, this method's mean error, and its root-mean-square error in a change, were: density 1% low and 5% (45 cases); Young's modulus 18% low and 21% (29 cases); index 1% high and 3% (34 cases); dielectric constant κ 3% low and 37% (76 cases); Tauc gap 13% low and 23% (31 cases, and 1 with no value). Over amorphous materials of all sorts, they were 1% high and 2% for 50 bond lengths, and 1% high and 13% for 53 coordination numbers. No formation energy or thermal conductivity was compared.", "properties": {"density": {"bar": "met", "least_change_taken_as_resolved": "12%"}, "Young's modulus": {"bar": "missed, with an error in a change of 21% (23% among films), against a bar of 11% and 64% for predicting no change", "least_change_taken_as_resolved": "26%"}, "refractive index": {"bar": "missed, with an error in a change of 4.1% among films, against a bar of 3.5% and 19% for predicting no change", "least_change_taken_as_resolved": "7%"}, "dielectric constant κ": {"bar": "missed, with an error in a change of 37% (45% among films), against a bar of 15% and 90% for predicting no change", "least_change_taken_as_resolved": "57%"}, "mean bond length": {"bar": "missed, with an error in a change of 2.7% among films, against a bar of 2% and 22% for predicting no change", "least_change_taken_as_resolved": "4%"}, "mean coordination number": {"bar": "missed, with an error in a change of 13% (15% among films), against a bar of 10% and 69% for predicting no change", "least_change_taken_as_resolved": "17%"}}}, "density_g_per_cm3": {"mean": 5.866, "standard_error": 0.047, "cells": 6}, "youngs_modulus_gpa": {"mean": 115.318, "standard_error": 5.459, "cells": 6}, "refractive_index": {"mean": 1.999, "standard_error": 0.007, "cells": 4}, "static_dielectric_constant": {"mean": 13.583, "standard_error": 0.444, "cells": 4}, "mean_coordination": {"mean": 5.205, "standard_error": 0.054, "cells": 6}, "mean_bond_length_angstrom": {"mean": 2.089, "standard_error": 0.004, "cells": 6}, "formation_energy_ev_per_atom": {"mean": -2.152, "standard_error": 0.008, "cells": 6}, "reuss_lower_bound_on_youngs_modulus_gpa": 104.124, "neighbours": {"Al": {"O": {"number": 4.314, "median_distance_angstrom": 1.787}}, "In": {"O": {"number": 5.497, "median_distance_angstrom": 2.151}}, "Mg": {"O": {"number": 4.8, "median_distance_angstrom": 2.036}}, "O": {"Al": {"number": 0.43, "median_distance_angstrom": 1.787}, "In": {"number": 2.647, "median_distance_angstrom": 2.151}, "Mg": {"number": 0.615, "median_distance_angstrom": 2.036}}}, "notes_on_the_results": {"remarks": ["1 of the 6 melts showed Bragg peaks at first, and ended amorphous only when cooled again, faster.", "HSE06's highest filled and lowest empty levels at Γ, which may be a defect's, lie 2.66, 2.41, 2.41, 2.55 eV apart in the cells. It puts the six levels on each side of the gap 1.08 eV further apart, on average, than r²SCAN does.", "No Tauc gap is given, since the fitted line ends below the cells' lowest transitions.", "The cells' own indices are 1.989, 2.002, 2.016, 1.988, and those cells' mean density is 5.859 g/cm³."]}, "run_times": ["melt and quench on the learned potential PET-MAD-S 1.6 (with VASP's single points, to correct its pressure), 6 runs (99 to 101 atoms): 1,994 to 6,646 s each on 16 vCPUs (AMD EPYC, Intel Xeon).", "r²SCAN+rVV10 relaxation in VASP, 6 runs (99 to 101 atoms): 646 to 3,890 s each on 16 vCPUs (AMD EPYC, Intel Xeon).", "r²SCAN response to a field in VASP, 4 runs (99 to 101 atoms): 942 to 2,333 s each on 16 vCPUs (AMD EPYC, Intel Xeon).", "r²SCAN+rVV10 force constants in VASP, 4 runs (99 to 101 atoms): 694 to 1,559 s each on 16 vCPUs (AMD EPYC, Intel Xeon).", "r²SCAN+rVV10 elastic constants in VASP, 6 runs (99 to 101 atoms): 980 to 1,967 s each on 16 vCPUs (AMD EPYC, Intel Xeon).", "HSE06 levels in VASP, 4 runs (99 to 101 atoms): 222 to 544 s each on 16 vCPUs (AMD EPYC, Intel Xeon).", "r²SCAN optical spectrum in VASP, 4 runs (99 to 101 atoms): 1,115 to 1,982 s each on 16 vCPUs (AMD EPYC, Intel Xeon)."]}